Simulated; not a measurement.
{"formula": "CdTe", "space_group": "F-43m", "property": "point defect", "of": {"defect": "interstitial Te"}, "method": {"name": "r²SCAN+rVV10 supercell at one k-point, searched from several starting structures in PBEsol, corrected for its size, and set against HSE06's band edges, with the energies of the states that are stable or nearly so from a larger supercell of 128 atoms", "program": "VASP 6.6.1, with our DFT code for the band edges and the permittivity, and pydefect 0.10.1 for the correction", "known_error": "This sort of defect wasn't checked systematically, but donors' levels deeper than 0.1 eV were 0.4 eV from measured ones on average, and anion vacancies' 0.6 eV; formation energies were 0.5 eV off for Schottky and Frenkel pairs, nearly all in halides, and a like calculation of neutral oxygen vacancies was 0.8 eV off; those tests had no larger supercell."}, "notes": ["Charges from +2 to −2 were calculated, in a supercell of 54 atoms whose images lie 13.8 Å apart. There, at one mean-value k-point, away from Γ, VASP relaxed 19 defect structures with PBEsol, and then, with r²SCAN+rVV10, the best at each charge that the defect held. A relaxation stops, often at its first step in the second functional, once it is predicted to gain under 4 meV more in the first or 8 meV in the second, and that gain is counted. One that runs out of steps may have up to 50 meV left. The size correction (after Kumagai and Oba) uses a static permittivity of 10.5.", "Each charge's spin was chosen in PBEsol, at a k-point that splits degenerate levels, so a higher one may be the true one. Only the nearest neighbours are listed, so longer bonds may be left out.", "The remaining notes are on the crystal's structure and ground state.", "Without spin–orbit coupling, a narrow gap in r²SCAN+rVV10 of a compound of Sb, Te, Hg or Tl can be too wide as well as too narrow.", "With spin–orbit coupling a gap in r²SCAN+rVV10 is usually too narrow, so it needn't be nearer the real one than the gap without."], "caution": "Some of these results are doubtful; see the notes after them.", "values": {"host_band_gap_eV": 1.57, "stable_charges": [1, 0], "transition_levels": [{"charges": "+1/0", "above_valence_band_eV": 0.36, "below_conduction_band_eV": 1.21}], "formation_energy_with_fermi_level_at_valence_band_top_eV": {"+2": 1.43, "+1": 1.42, "0": 1.78}, "formation_energy_with_fermi_level_in_mid_gap_eV": 1.78, "growth_for_these_energies": {"favours_the_defect": "most", "chemical_potentials_from_elements_at_0_K_eV": {"Te": 0.0}, "in_equilibrium_with": ["elemental Te"]}, "opposite_growth": {"chemical_potentials_from_elements_at_0_K_eV": {"Te": -1.03}, "in_equilibrium_with": ["elemental Cd"], "adds_to_formation_energy_eV": 1.03}, "unpaired_electrons": {"+1": 1, "0": 0}, "capture_of_a_carrier": {"charge_before": 1, "captures": "electron", "zero_phonon_line_eV": 1.21, "relaxation_energy_eV": 0.17, "mean_phonon_energy_meV": 15, "huang_rhys_factor": 11.5, "classical_barrier_to_nonradiative_capture_eV": 1.64, "emission_peak_if_radiative_eV": 1.05, "emission_width_at_300_K_eV": 0.22}}, "structure": {"cell": {"a": 6.52}, "sites": [["Cd", "4a", 0, 0, 0], ["Te", "4c", 0.25, 0.25, 0.25]], "relaxed_in": "r²SCAN+rVV10", "starting_structure": "a measured one from the Crystallography Open Database"}, "ground_state": {"method": "r²SCAN+rVV10", "program": "our DFT code", "energy_above_hull_meV_per_atom": 0, "magnetic_order": "none"}, "notes_on_the_results": {"notes": ["Aligned by the mean electrostatic potential, HSE06's valence-band top lies 0.22 eV below r²SCAN+rVV10's, and its conduction-band bottom 0.19 eV above r²SCAN+rVV10's, whose gap is 1.17 eV with the supercell's settings. These values leave out spin–orbit coupling, which narrows the ground state's gap by 0.26 eV. Unless it is said below, a deep level stays put while those edges move, so its depth changes by that edge's shift.", "With r²SCAN+rVV10, VASP also relaxed the states that are stable or nearly so in a larger supercell, of 128 atoms whose images lie 18.4 Å apart, and corrected them likewise. That changed their energies by +0.15 eV at +2, +0.17 eV at +1 and +0.15 eV at 0. The results include those changes, while the structures, the relaxation that follows a capture and any other state's energy are the first cell's. Counting from the valence-band top, the first cell alone gave (+1/0) at 0.38 eV. A still larger cell might move the formation energy by up to as much again, either way.", "At a charge of 0, it has 3 Cd at 2.71 to 3.04 Å and 2 Te at 2.88 to 3.23 Å, and one Te atom has moved 1.5 Å away from it. At a charge of +1, with one unpaired electron and 67% of the atoms' spin on two Te, it has 3 Cd at 2.78 to 3.13 Å and 2 Te at 2.79 to 3.31 Å, and one Te atom has moved 1.4 Å away from it.", "At a charge of +2 it or the atoms near it can rearrange, but the best such structure that was found misses being stable by 0.01 eV where it comes nearest: it has 3 Te at 2.90 Å and 3 Cd at 3.05 to 3.12 Å.", "At a charge of +1 the defect can capture an electron from the conduction-band bottom, which frees 1.21 eV. The atoms then move, by 3.8 amu^½ Å in mass-weighted distance, and give 0.17 eV to phonons, so the emission peaks at 1.05 eV. Of that relaxation, 0.07 eV is the correction for the cell's size, mostly for the ions' polarisation beyond it. The motion and its forces are only those within the cell. By the forces that set off that motion, the phonons' mean energy is 15 meV, and so the Huang–Rhys factor is 11. That makes the band 0.12 eV wide at half its height in the cold, and 0.22 eV at 300 K. The two states' parabolas cross 1.6 eV up, which is the classical barrier to capture without light. Any error in HSE06's gap passes into these energies. Stiff modes rule the phonons' mean energy, so the Huang–Rhys factor is a lower bound. In our tests in GaN, this method's emission peaks were 0.15 to 0.9 eV too low.", "With the Fermi level at the valence-band top, the formation energy is 4.79 eV at a charge of −1 and 6.72 eV at −2. By these runs those charges are never stable, and in a larger cell the defect may not keep them."]}, "run_times": {"this_property": ["Our DFT code, r²SCAN single point, 2 runs (2 atoms): 2 s (5×5×5 k-mesh) and 3 s (8×8×8 k-mesh) on 4 vCPUs (Intel Xeon 6975P-C).", "Our DFT code, r²SCAN single point with band energies, 3 runs (2 atoms): from 3 s (7×7×7 k-mesh, bands at 4 k-points) to 5 s (5×5×5 k-mesh, bands at 2 k-points) on 4 vCPUs, summing to 12 s.", "Our DFT code, HSE06 single point (2 atoms, 6×6×6 k-mesh): 4 s on 16 vCPUs (AMD EPYC).", "Our DFT code, r²SCAN DFPT Γ-point phonons, permittivity and Born charges with their ground state (2 atoms, 7×7×7 k-mesh, 10×10×10 k-mesh for the density and further k-points of its own for the field's response): 36 s on 4 vCPUs (AMD EPYC).", "pydefect, finite-size charge corrections, 20 runs: 2 s each on 4 vCPUs, summing to 40 s.", "Its runs, timed or not, include those on the perfect crystal, and any on an element, but not those behind its hull of competing phases."]}}